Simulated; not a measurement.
{"material": "amorphous Al₀.₉B₀.₁O₁.₂₉N₀.₁₄ on GaN", "family": "amorphous insulators on GaN and silicon carbide", "design": {"channel": "GaN", "host": "Al", "guest": "B", "share": 0.1, "nitrogen": 0.1}, "what": "one periodic stack of amorphous Al₀.₉B₀.₁O₁.₂₉N₀.₁₄ and GaN(0001), with two interfaces", "formula": "Al50Ga120B5H18N129O78", "method": "Quenched from the melt with the learned potential PET-MAD, and partly relaxed in r²SCAN with the channel's inner planes held. The barriers use this stack's line-up, HSE06 edges for the channel, and dielectric-dependent PBE0 edges for the vibrating glass. The channel is two mirrored halves, whose backs are capped with hydrogen and face each other across a gap.", "check_against_measurements": {"summary": "Barriers for holes were compared with 18 photoemission values from three groups, mostly of simple oxides on GaN. A change of insulator within one group's values was 0.63 eV off, against 1.03 eV for predicting no change, but among the metal oxides alone it was hardly better than predicting no change. Barriers for electrons failed the same check (1.6 eV off, no better than no change), and oxynitrides, the interface's own dipole and the other properties are unchecked.", "properties": {"barrier for holes": {"bar": "missed, with an error in a change of 0.63 eV, where 0.5 was allowed and predicting no change gives 1.03", "least_change_taken_as_resolved": "0.65 eV"}}, "failed": {"barrier for electrons": "an error in a change of 1.63 eV, against a bar of 0.50 and 1.60 for predicting no change"}}, "known_limit": "Against 12 measured cases on GaN and SiC, ten of this method's conduction edges were within about 0.8 eV, as often high as low. MgO's was about 3 eV too low, and that of an oxide of Al and Ti 1.5 eV too high. So a change in the barrier for electrons between insulators was no better than predicting none.", "caveats": ["By our own rule, a cell is partly crystallised if its cations' strongest Bragg peak is over half a perfect crystal's. Glassy ones have 0.15 to 0.4 of it, and some lie between.", "The hybrid's gaps of these glasses can miss those of real films by about 2 eV either way. Silica's is 9.9 eV against a measured 8.9 (Afanas'ev and Stesmans, 2000), and MgO's barriers on GaN are 2.3 eV for holes and 0.1 for electrons, against a measured 1.2 and 2.8 (Supardan and colleagues, 2019)."], "against_photoemission": "This very pair wasn't compared. In the check's Al₂O₃ on GaN, the insulator's conduction edge over the channel's valence edge is 0.13 eV above the median of 3 series of measurements (whose values span 0.8 eV), and the barrier for holes is within 0.1 eV of the median of 2 series of measurements (whose values span 0.8 eV). Nitrogen moves the valence edge, and this design may miss by another amount.", "quench_ps": 13.8, "partly_crystallised": false, "strongest_bragg_peak_of_the_cations": 0.213, "barriers_ev": {"electrons": 2.224, "holes": 1.379}, "r2scan_gap_at_one_k_point_ev": 0.96, "largest_force_left_ev_angstrom": 0.052, "structure_from_learned_potential": {"lattice_angstrom": [[9.567, 5.524, 0.0], [-9.567, 5.524, 0.0], [0.0, 0.0, 45.53]], "sites_fractional": [["Ga", 0.0021, 0.5097, 0.6178], ["Ga", 0.169, 0.8411, 0.6131], ["Ga", 0.9979, 0.9993, 0.6194], ["Ga", 0.1723, 0.3329, 0.6161], ["Ga", 0.3313, 0.6683, 0.6139], ["Ga", 0.3353, 0.1687, 0.6167], ["Ga", 0.5025, 0.5039, 0.6146], ["Ga", 0.6675, 0.8348, 0.6142], ["Ga", 0.4946, 0.0025, 0.6165], ["Ga", 0.6771, 0.3372, 0.6177], ["Ga", 0.8239, 0.6657, 0.6174], ["Ga", 0.8317, 0.1651, 0.6143], ["N", 0.1661, 0.6697, 0.601], ["N", 0.3357, 0.0067, 0.6002], ["N", 0.1642, 0.1639, 0.6026], ["N", 0.3341, 0.5013, 0.6014], ["N", 0.4992, 0.8368, 0.6028], ["N", 0.5068, 0.3373, 0.604], ["N", 0.6637, 0.6679, 0.5998], ["N", 0.8358, 0.0003, 0.6014], ["N", 0.6652, 0.1665, 0.6016], ["N", 0.8357, 0.5056, 0.6026], ["N", 0.9946, 0.8326, 0.6035], ["N", 0.0034, 0.3385, 0.6049], ["Ga", 0.1659, 0.6665, 0.5586], ["Ga", 0.3344, 0.0014, 0.5584], ["Ga", 0.1658, 0.1653, 0.5597], ["Ga", 0.3336, 0.5, 0.5587], ["Ga", 0.5003, 0.8346, 0.5592], ["Ga", 0.5013, 0.3335, 0.56], ["Ga", 0.6667, 0.6666, 0.5582], ["Ga", 0.8345, 0.9999, 0.559], ["Ga", 0.6659, 0.1668, 0.5592], ["Ga", 0.8336, 0.501, 0.5597], ["Ga", 0.9982, 0.8334, 0.5599], ["Ga", 0.001, 0.3348, 0.5601], ["N", 0.0, 0.5, 0.5451], ["N", 0.1667, 0.8333, 0.5451], ["N", 0.0, 0.0, 0.5451], ["N", 0.1667, 0.3333, 0.5451], ["N", 0.3333, 0.6667, 0.5451], ["N", 0.3333, 0.1667, 0.5451], ["N", 0.5, 0.5, 0.5451], ["N", 0.6667, 0.8333, 0.5451], ["N", 0.5, 0.0, 0.5451], ["N", 0.6667, 0.3333, 0.5451], ["N", 0.8333, 0.6667, 0.5451], ["N", 0.8333, 0.1667, 0.5451], ["Ga", 0.0, 0.5, 0.5022], ["Ga", 0.1667, 0.8333, 0.5022], ["Ga", 0.0, 0.0, 0.5022], ["Ga", 0.1667, 0.3333, 0.5022], ["Ga", 0.3333, 0.6667, 0.5022], ["Ga", 0.3333, 0.1667, 0.5022], ["Ga", 0.5, 0.5, 0.5022], ["Ga", 0.6667, 0.8333, 0.5022], ["Ga", 0.5, 0.0, 0.5022], ["Ga", 0.6667, 0.3333, 0.5022], ["Ga", 0.8333, 0.6667, 0.5022], ["Ga", 0.8333, 0.1667, 0.5022], ["N", 0.1667, 0.6667, 0.4881], ["N", 0.3333, 1.0, 0.4881], ["N", 0.1667, 0.1667, 0.4881], ["N", 0.3333, 0.5, 0.4881], ["N", 0.5, 0.8333, 0.4881], ["N", 0.5, 0.3333, 0.4881], ["N", 0.6667, 0.6667, 0.4881], ["N", 0.8333, 1.0, 0.4881], ["N", 0.6667, 0.1667, 0.4881], ["N", 0.8333, 0.5, 0.4881], ["N", 0.0, 0.8333, 0.4881], ["N", 1.0, 0.3333, 0.4881], ["Ga", 0.1667, 0.6667, 0.4451], ["Ga", 0.3333, 1.0, 0.4451], ["Ga", 0.1667, 0.1667, 0.4451], ["Ga", 0.3333, 0.5, 0.4451], ["Ga", 0.5, 0.8333, 0.4451], ["Ga", 0.5, 0.3333, 0.4451], ["Ga", 0.6667, 0.6667, 0.4451], ["Ga", 0.8333, 1.0, 0.4451], ["Ga", 0.6667, 0.1667, 0.4451], ["Ga", 0.8333, 0.5, 0.4451], ["Ga", 0.0, 0.8333, 0.4451], ["Ga", 1.0, 0.3333, 0.4451], ["N", 0.0, 0.5, 0.4311], ["N", 0.1667, 0.8333, 0.4311], ["N", 0.0, 0.0, 0.4311], ["N", 0.1667, 0.3333, 0.4311], ["N", 0.3333, 0.6667, 0.4311], ["N", 0.3333, 0.1667, 0.4311], ["N", 0.5, 0.5, 0.4311], ["N", 0.6667, 0.8333, 0.4311], ["N", 0.5, 0.0, 0.4311], ["N", 0.6667, 0.3333, 0.4311], ["N", 0.8333, 0.6667, 0.4311], ["N", 0.8333, 0.1667, 0.4311], ["Ga", 0.0, 0.5, 0.3881], ["Ga", 0.1667, 0.8333, 0.3881], ["Ga", 0.0, 0.0, 0.3881], ["Ga", 0.1667, 0.3333, 0.3881], ["Ga", 0.3333, 0.6667, 0.3881], ["Ga", 0.3333, 0.1667, 0.3881], ["Ga", 0.5, 0.5, 0.3881], ["Ga", 0.6667, 0.8333, 0.3881], ["Ga", 0.5, 0.0, 0.3881], ["Ga", 0.6667, 0.3333, 0.3881], ["Ga", 0.8333, 0.6667, 0.3881], ["Ga", 0.8333, 0.1667, 0.3881], ["N", 0.1667, 0.6667, 0.374], ["N", 0.3333, 1.0, 0.374], ["N", 0.1667, 0.1667, 0.374], ["N", 0.3333, 0.5, 0.374], ["N", 0.5, 0.8333, 0.374], ["N", 0.5, 0.3333, 0.374], ["N", 0.6667, 0.6667, 0.374], ["N", 0.8333, 1.0, 0.374], ["N", 0.6667, 0.1667, 0.374], ["N", 0.8333, 0.5, 0.374], ["N", 0.0, 0.8333, 0.374], ["N", 1.0, 0.3333, 0.374], ["H", 0.3333, 1.0, 0.3516], ["H", 0.1667, 0.1667, 0.3516], ["H", 0.3333, 0.5, 0.3516], ["H", 0.5, 0.8333, 0.3516], ["H", 0.6667, 0.6667, 0.3516], ["H", 0.6667, 0.1667, 0.3516], ["H", 0.8333, 0.5, 0.3516], ["H", 0.0, 0.8333, 0.3516], ["H", 1.0, 0.3333, 0.3516], ["Ga", 0.0067, 0.5058, 0.0018], ["Ga", 0.1772, 0.8422, 0.9999], ["Ga", 0.9961, 0.9989, 0.9983], ["Ga", 0.1711, 0.3353, 0.0023], ["Ga", 0.3394, 0.6695, 0.0035], ["Ga", 0.3363, 0.1682, 0.9994], ["Ga", 0.5048, 0.507, 0.0001], ["Ga", 0.6704, 0.835, 0.0015], ["Ga", 0.5155, 0.0075, 0.9981], ["Ga", 0.6762, 0.3334, 0.0004], ["Ga", 0.8311, 0.6584, 0.9981], ["Ga", 0.841, 0.1732, 0.0016], ["N", 0.1734, 0.6744, 0.0146], ["N", 0.3441, 0.0069, 0.0131], ["N", 0.1664, 0.1627, 0.0138], ["N", 0.3366, 0.501, 0.0156], ["N", 0.5052, 0.837, 0.0147], ["N", 0.5049, 0.3368, 0.0119], ["N", 0.6715, 0.6677, 0.0144], ["N", 0.8355, 0.0019, 0.0146], ["N", 0.6746, 0.1695, 0.0161], ["N", 0.839, 0.502, 0.0153], ["N", 0.0015, 0.8327, 0.0109], ["N", 0.0079, 0.3401, 0.0151], ["Ga", 0.1671, 0.6678, 0.0575], ["Ga", 0.3356, 0.0013, 0.0565], ["Ga", 0.1664, 0.1652, 0.0569], ["Ga", 0.3339, 0.5, 0.058], ["Ga", 0.5014, 0.8351, 0.0573], ["Ga", 0.501, 0.3339, 0.0563], ["Ga", 0.6677, 0.6665, 0.0571], ["Ga", 0.8338, 0.0004, 0.0572], ["Ga", 0.6672, 0.1667, 0.0576], ["Ga", 0.8337, 0.5002, 0.0574], ["Ga", 0.9996, 0.8329, 0.0558], ["Ga", 0.0007, 0.3342, 0.0577], ["N", 0.0, 0.5, 0.0711], ["N", 0.1667, 0.8333, 0.0711], ["N", 0.0, 0.0, 0.0711], ["N", 0.1667, 0.3333, 0.0711], ["N", 0.3333, 0.6667, 0.0711], ["N", 0.3333, 0.1667, 0.0711], ["N", 0.5, 0.5, 0.0711], ["N", 0.6667, 0.8333, 0.0711], ["N", 0.5, 0.0, 0.0711], ["N", 0.6667, 0.3333, 0.0711], ["N", 0.8333, 0.6667, 0.0711], ["N", 0.8333, 0.1667, 0.0711], ["Ga", 0.0, 0.5, 0.1141], ["Ga", 0.1667, 0.8333, 0.1141], ["Ga", 0.0, 0.0, 0.1141], ["Ga", 0.1667, 0.3333, 0.1141], ["Ga", 0.3333, 0.6667, 0.1141], ["Ga", 0.3333, 0.1667, 0.1141], ["Ga", 0.5, 0.5, 0.1141], ["Ga", 0.6667, 0.8333, 0.1141], ["Ga", 0.5, 0.0, 0.1141], ["Ga", 0.6667, 0.3333, 0.1141], ["Ga", 0.8333, 0.6667, 0.1141], ["Ga", 0.8333, 0.1667, 0.1141], ["N", 0.1667, 0.6667, 0.1281], ["N", 0.3333, 1.0, 0.1281], ["N", 0.1667, 0.1667, 0.1281], ["N", 0.3333, 0.5, 0.1281], ["N", 0.5, 0.8333, 0.1281], ["N", 0.5, 0.3333, 0.1281], ["N", 0.6667, 0.6667, 0.1281], ["N", 0.8333, 1.0, 0.1281], ["N", 0.6667, 0.1667, 0.1281], ["N", 0.8333, 0.5, 0.1281], ["N", 0.0, 0.8333, 0.1281], ["N", 1.0, 0.3333, 0.1281], ["Ga", 0.1667, 0.6667, 0.1711], ["Ga", 0.3333, 1.0, 0.1711], ["Ga", 0.1667, 0.1667, 0.1711], ["Ga", 0.3333, 0.5, 0.1711], ["Ga", 0.5, 0.8333, 0.1711], ["Ga", 0.5, 0.3333, 0.1711], ["Ga", 0.6667, 0.6667, 0.1711], ["Ga", 0.8333, 1.0, 0.1711], ["Ga", 0.6667, 0.1667, 0.1711], ["Ga", 0.8333, 0.5, 0.1711], ["Ga", 0.0, 0.8333, 0.1711], ["Ga", 1.0, 0.3333, 0.1711], ["N", 0.0, 0.5, 0.1852], ["N", 0.1667, 0.8333, 0.1852], ["N", 0.0, 0.0, 0.1852], ["N", 0.1667, 0.3333, 0.1852], ["N", 0.3333, 0.6667, 0.1852], ["N", 0.3333, 0.1667, 0.1852], ["N", 0.5, 0.5, 0.1852], ["N", 0.6667, 0.8333, 0.1852], ["N", 0.5, 0.0, 0.1852], ["N", 0.6667, 0.3333, 0.1852], ["N", 0.8333, 0.6667, 0.1852], ["N", 0.8333, 0.1667, 0.1852], ["Ga", 0.0, 0.5, 0.2282], ["Ga", 0.1667, 0.8333, 0.2282], ["Ga", 0.0, 0.0, 0.2282], ["Ga", 0.1667, 0.3333, 0.2282], ["Ga", 0.3333, 0.6667, 0.2282], ["Ga", 0.3333, 0.1667, 0.2282], ["Ga", 0.5, 0.5, 0.2282], ["Ga", 0.6667, 0.8333, 0.2282], ["Ga", 0.5, 0.0, 0.2282], ["Ga", 0.6667, 0.3333, 0.2282], ["Ga", 0.8333, 0.6667, 0.2282], ["Ga", 0.8333, 0.1667, 0.2282], ["N", 0.1667, 0.6667, 0.2422], ["N", 0.3333, 1.0, 0.2422], ["N", 0.1667, 0.1667, 0.2422], ["N", 0.3333, 0.5, 0.2422], ["N", 0.5, 0.8333, 0.2422], ["N", 0.5, 0.3333, 0.2422], ["N", 0.6667, 0.6667, 0.2422], ["N", 0.8333, 1.0, 0.2422], ["N", 0.6667, 0.1667, 0.2422], ["N", 0.8333, 0.5, 0.2422], ["N", 0.0, 0.8333, 0.2422], ["N", 1.0, 0.3333, 0.2422], ["H", 0.3333, 1.0, 0.2646], ["H", 0.1667, 0.1667, 0.2646], ["H", 0.3333, 0.5, 0.2646], ["H", 0.5, 0.8333, 0.2646], ["H", 0.6667, 0.6667, 0.2646], ["H", 0.6667, 0.1667, 0.2646], ["H", 0.8333, 0.5, 0.2646], ["H", 0.0, 0.8333, 0.2646], ["H", 1.0, 0.3333, 0.2646], ["Al", 0.6402, 0.237, 0.7324], ["Al", 0.1564, 0.4872, 0.7836], ["O", 0.5738, 0.7165, 0.8042], ["O", 0.3209, 0.1729, 0.957], ["Al", 0.3379, 0.3415, 0.946], ["O", 0.1772, 0.3146, 0.9614], ["Al", 0.9218, 0.3446, 0.8862], ["N", 0.2646, 0.8106, 0.7031], ["N", 0.1911, 0.6839, 0.908], ["Al", 0.24, 0.3006, 0.816], ["O", 0.0305, 0.5446, 0.9612], ["Al", 0.6184, 0.4588, 0.8447], ["O", 0.1437, 0.3592, 0.7509], ["O", 0.3501, 0.2913, 0.7142], ["O", 0.7318, 0.4045, 0.7071], ["O", 0.3321, 0.1601, 0.6562], ["Al", 0.4756, 0.3153, 0.7848], ["O", 0.1343, 0.6508, 0.8265], ["O", 0.8996, 0.5867, 0.913], ["Al", 0.2758, 0.624, 0.8379], ["O", 0.1419, 0.9232, 0.9097], ["Al", 0.7753, 0.6352, 0.7924], ["O", 0.6032, 0.0634, 0.8696], ["O", 0.4869, 0.5763, 0.7511], ["O", 0.3014, 0.0391, 0.8588], ["Al", 0.3374, 0.5161, 0.6697], ["Al", 0.7321, 0.2348, 0.8478], ["Al", 0.1071, 0.7317, 0.7928], ["O", 0.7887, 0.3696, 0.7574], ["Al", 0.7632, 0.6252, 0.9228], ["N", 0.2908, 0.5006, 0.8104], ["O", 0.8826, 0.197, 0.9616], ["Al", 0.2353, 0.2046, 0.6812], ["Al", 0.4771, 0.1212, 0.8759], ["O", 0.8431, 0.8292, 0.7997], ["Al", 0.4625, 0.5447, 0.792], ["O", 0.5984, 0.4911, 0.9114], ["Al", 0.3393, 0.4168, 0.7385], ["O", 0.5704, 0.0322, 0.9605], ["O", 0.5149, 0.7666, 0.9104], ["O", 0.3528, 0.2162, 0.814], ["Al", 0.711, 0.8616, 0.7862], ["O", 0.0369, 0.763, 0.8657], ["O", 0.7425, 0.3253, 0.6552], ["O", 0.9594, 0.0063, 0.9575], ["O", 0.2845, 0.4908, 0.707], ["O", 0.8689, 0.1551, 0.7578], ["Al", 0.327, 0.9893, 0.6811], ["O", 0.7129, 0.2179, 0.8094], ["O", 0.4839, 0.4597, 0.8647], ["Al", 0.3078, 0.0413, 0.8199], ["Al", 0.1996, 0.6865, 0.9475], ["Al", 0.8155, 0.7989, 0.8689], ["O", 0.4633, 0.5127, 0.9598], ["B", 0.6424, 0.6551, 0.6647], ["B", 0.487, 0.4535, 0.8941], ["O", 0.228, 0.3431, 0.6561], ["B", 0.0404, 0.9554, 0.6847], ["Al", 0.8398, 0.2801, 0.7804], ["Al", 0.6501, 0.6872, 0.7349], ["O", 0.0892, 0.2055, 0.7015], ["Al", 0.9642, 0.8367, 0.741], ["O", 0.4973, 0.0293, 0.6572], ["Al", 0.06, 0.7343, 0.9028], ["O", 0.6937, 0.8606, 0.8614], ["O", 0.8097, 0.3072, 0.9158], ["O", 0.0869, 0.7989, 0.7563], ["O", 0.2967, 0.6379, 0.6547], ["Al", 0.2902, 0.0163, 0.9343], ["O", 0.6178, 0.0808, 0.7566], ["O", 0.6855, 0.8585, 0.7486], ["O", 0.8855, 0.2054, 0.8601], ["O", 0.8094, 0.0008, 0.7036], ["O", 0.0777, 0.1936, 0.9085], ["O", 0.1736, 0.2704, 0.854], ["Al", 0.8011, 0.8651, 0.6818], ["O", 0.2524, 0.5406, 0.8728], ["O", 0.7276, 0.3203, 0.9631], ["O", 0.7559, 0.6368, 0.6556], ["O", 0.6617, 0.8022, 0.9612], ["O", 0.0168, 0.0031, 0.7584], ["N", 0.8176, 0.7948, 0.9086], ["O", 0.6698, 0.9681, 0.8072], ["Al", 0.1526, 0.7144, 0.7326], ["O", 0.3396, 0.3549, 0.7756], ["Al", 0.1889, 0.7062, 0.6704], ["O", 0.9969, 0.3716, 0.797], ["O", 0.8813, 0.4312, 0.8577], ["Al", 0.722, 0.1605, 0.942], ["O", 0.6687, 0.7987, 0.6537], ["O", 0.9903, 0.5718, 0.7179], ["O", 0.7924, 0.5921, 0.96], ["N", 0.5979, 0.4833, 0.8039], ["N", 0.0562, 0.1457, 0.8063], ["O", 0.6884, 0.1414, 0.7071], ["O", 0.4167, 0.7853, 0.8447], ["Al", 0.8261, 0.5179, 0.7359], ["Al", 0.1038, 0.3654, 0.7122], ["Al", 0.1251, 0.9501, 0.8714], ["O", 0.9822, 0.9715, 0.8576], ["O", 0.801, 0.1211, 0.6539], ["Al", 0.575, 0.8277, 0.8328], ["O", 0.4343, 0.0995, 0.9122], ["O", 0.9581, 0.3299, 0.6916], ["O", 0.0165, 0.5616, 0.6583], ["O", 0.2226, 0.8566, 0.9588], ["Al", 0.9522, 0.6068, 0.8425], ["N", 0.7944, 0.6631, 0.7505], ["O", 0.2091, 0.8563, 0.6519], ["Al", 0.996, 0.1401, 0.8463], ["O", 0.0845, 0.4258, 0.9045], ["O", 0.9407, 0.8473, 0.7023], ["O", 0.419, 0.9987, 0.8046], ["B", 0.1818, 0.5652, 0.8951], ["Al", 0.0306, 0.1739, 0.7668], ["B", 0.4258, 0.2247, 0.724], ["O", 0.1776, 0.6432, 0.7677], ["Al", 0.6195, 0.9223, 0.8908], ["Al", 0.5828, 0.0561, 0.7936], ["Al", 0.6665, 0.1501, 0.6695], ["Al", 0.9287, 0.143, 0.6809], ["Al", 0.02, 0.1823, 0.9439], ["O", 0.3519, 0.391, 0.9083], ["O", 0.1375, 0.9095, 0.8087], ["O", 0.5976, 0.2861, 0.8562], ["Al", 0.8799, 0.4402, 0.6837], ["O", 0.7781, 0.627, 0.8514], ["O", 0.1731, 0.0208, 0.6941], ["O", 0.4399, 0.1332, 0.7063], ["O", 0.5025, 0.5455, 0.6566], ["N", 0.9752, 0.997, 0.6616], ["Al", 0.799, 0.9067, 0.9348], ["N", 0.5058, 0.2653, 0.7501], ["O", 0.9234, 0.6278, 0.8039], ["O", 0.7473, 0.0247, 0.9186], ["Al", 0.0216, 0.9675, 0.7977], ["Al", 0.7252, 0.0371, 0.7332], ["Al", 0.4944, 0.691, 0.9441], ["O", 0.3411, 0.6741, 0.9621], ["Al", 0.859, 0.4615, 0.9424], ["Al", 0.1916, 0.3471, 0.8886], ["O", 0.657, 0.693, 0.6969]]}, "structure_after_r2scan": {"lattice_angstrom": [[9.567, 5.524, 0.0], [-9.567, 5.524, 0.0], [0.0, 0.0, 45.53]], "sites_fractional": [["Ga", 0.9997, 0.5068, 0.618], ["Ga", 0.1674, 0.8384, 0.6134], ["Ga", 0.9955, 0.9965, 0.6194], ["Ga", 0.17, 0.33, 0.6161], ["Ga", 0.3291, 0.6655, 0.6142], ["Ga", 0.3331, 0.1661, 0.6168], ["Ga", 0.5005, 0.5015, 0.6147], ["Ga", 0.6658, 0.8324, 0.6144], ["Ga", 0.4925, 1.0, 0.6166], ["Ga", 0.6748, 0.3345, 0.6176], ["Ga", 0.8218, 0.6625, 0.6173], ["Ga", 0.8295, 0.1625, 0.6144], ["N", 0.1643, 0.667, 0.6011], ["N", 0.3337, 0.0041, 0.6003], ["N", 0.1624, 0.1617, 0.6025], ["N", 0.3322, 0.4989, 0.6015], ["N", 0.4973, 0.8341, 0.603], ["N", 0.5048, 0.3351, 0.6039], ["N", 0.6619, 0.6655, 0.5999], ["N", 0.8338, 0.998, 0.6015], ["N", 0.6634, 0.1641, 0.6016], ["N", 0.8339, 0.5028, 0.6026], ["N", 0.9931, 0.8301, 0.6036], ["N", 0.0013, 0.336, 0.6048], ["Ga", 0.1657, 0.6663, 0.5588], ["Ga", 0.3341, 0.0012, 0.5585], ["Ga", 0.1656, 0.165, 0.5598], ["Ga", 0.3334, 0.4997, 0.5588], ["Ga", 0.5, 0.8342, 0.5595], ["Ga", 0.5011, 0.3332, 0.5601], ["Ga", 0.6665, 0.6664, 0.5583], ["Ga", 0.8343, 0.9996, 0.5591], ["Ga", 0.6656, 0.1663, 0.5592], ["Ga", 0.8334, 0.5007, 0.5598], ["Ga", 0.998, 0.8331, 0.5601], ["Ga", 0.0007, 0.3345, 0.5602], ["N", 0.0, 0.5, 0.5451], ["N", 0.1667, 0.8333, 0.5451], ["N", 0.0, 0.0, 0.5451], ["N", 0.1667, 0.3333, 0.5451], ["N", 0.3333, 0.6667, 0.5451], ["N", 0.3333, 0.1667, 0.5451], ["N", 0.5, 0.5, 0.5451], ["N", 0.6667, 0.8333, 0.5451], ["N", 0.5, 0.0, 0.5451], ["N", 0.6667, 0.3333, 0.5451], ["N", 0.8333, 0.6667, 0.5451], ["N", 0.8333, 0.1667, 0.5451], ["Ga", 0.0, 0.5, 0.5022], ["Ga", 0.1667, 0.8333, 0.5022], ["Ga", 0.0, 0.0, 0.5022], ["Ga", 0.1667, 0.3333, 0.5022], ["Ga", 0.3333, 0.6667, 0.5022], ["Ga", 0.3333, 0.1667, 0.5022], ["Ga", 0.5, 0.5, 0.5022], ["Ga", 0.6667, 0.8333, 0.5022], ["Ga", 0.5, 0.0, 0.5022], ["Ga", 0.6667, 0.3333, 0.5022], ["Ga", 0.8333, 0.6667, 0.5022], ["Ga", 0.8333, 0.1667, 0.5022], ["N", 0.1667, 0.6667, 0.4881], ["N", 0.3333, 1.0, 0.4881], ["N", 0.1667, 0.1667, 0.4881], ["N", 0.3333, 0.5, 0.4881], ["N", 0.5, 0.8333, 0.4881], ["N", 0.5, 0.3333, 0.4881], ["N", 0.6667, 0.6667, 0.4881], ["N", 0.8333, 1.0, 0.4881], ["N", 0.6667, 0.1667, 0.4881], ["N", 0.8333, 0.5, 0.4881], ["N", 0.0, 0.8333, 0.4881], ["N", 1.0, 0.3333, 0.4881], ["Ga", 0.1667, 0.6667, 0.4451], ["Ga", 0.3333, 1.0, 0.4451], ["Ga", 0.1667, 0.1667, 0.4451], ["Ga", 0.3333, 0.5, 0.4451], ["Ga", 0.5, 0.8333, 0.4451], ["Ga", 0.5, 0.3333, 0.4451], ["Ga", 0.6667, 0.6667, 0.4451], ["Ga", 0.8333, 1.0, 0.4451], ["Ga", 0.6667, 0.1667, 0.4451], ["Ga", 0.8333, 0.5, 0.4451], ["Ga", 0.0, 0.8333, 0.4451], ["Ga", 1.0, 0.3333, 0.4451], ["N", 0.0, 0.5, 0.4311], ["N", 0.1667, 0.8333, 0.4311], ["N", 0.0, 0.0, 0.4311], ["N", 0.1667, 0.3333, 0.4311], ["N", 0.3333, 0.6667, 0.4311], ["N", 0.3333, 0.1667, 0.4311], ["N", 0.5, 0.5, 0.4311], ["N", 0.6667, 0.8333, 0.4311], ["N", 0.5, 0.0, 0.4311], ["N", 0.6667, 0.3333, 0.4311], ["N", 0.8333, 0.6667, 0.4311], ["N", 0.8333, 0.1667, 0.4311], ["Ga", 0.0, 0.5, 0.3881], ["Ga", 0.1667, 0.8333, 0.3881], ["Ga", 0.0, 0.0, 0.3881], ["Ga", 0.1667, 0.3333, 0.3881], ["Ga", 0.3333, 0.6667, 0.3881], ["Ga", 0.3333, 0.1667, 0.3881], ["Ga", 0.5, 0.5, 0.3881], ["Ga", 0.6667, 0.8333, 0.3881], ["Ga", 0.5, 0.0, 0.3881], ["Ga", 0.6667, 0.3333, 0.3881], ["Ga", 0.8333, 0.6667, 0.3881], ["Ga", 0.8333, 0.1667, 0.3881], ["N", 0.1667, 0.6667, 0.374], ["N", 0.3333, 1.0, 0.374], ["N", 0.1667, 0.1667, 0.374], ["N", 0.3333, 0.5, 0.374], ["N", 0.5, 0.8333, 0.374], ["N", 0.5, 0.3333, 0.374], ["N", 0.6667, 0.6667, 0.374], ["N", 0.8333, 1.0, 0.374], ["N", 0.6667, 0.1667, 0.374], ["N", 0.8333, 0.5, 0.374], ["N", 0.0, 0.8333, 0.374], ["N", 1.0, 0.3333, 0.374], ["H", 0.3333, 1.0, 0.3516], ["H", 0.1667, 0.1667, 0.3516], ["H", 0.3333, 0.5, 0.3516], ["H", 0.5, 0.8333, 0.3516], ["H", 0.6667, 0.6667, 0.3516], ["H", 0.6667, 0.1667, 0.3516], ["H", 0.8333, 0.5, 0.3516], ["H", 0.0, 0.8333, 0.3516], ["H", 1.0, 0.3333, 0.3516], ["Ga", 0.0033, 0.5038, 0.0016], ["Ga", 0.1743, 0.8401, 0.9996], ["Ga", 0.9929, 0.9969, 0.998], ["Ga", 0.1683, 0.3336, 0.0021], ["Ga", 0.3361, 0.6674, 0.0032], ["Ga", 0.3327, 0.1658, 0.9992], ["Ga", 0.5023, 0.505, 0.9997], ["Ga", 0.6674, 0.8332, 0.0012], ["Ga", 0.5126, 0.0059, 0.9981], ["Ga", 0.6731, 0.3318, 0.0003], ["Ga", 0.8275, 0.6559, 0.9978], ["Ga", 0.8378, 0.1716, 0.0014], ["N", 0.1705, 0.6724, 0.0146], ["N", 0.3412, 0.0051, 0.013], ["N", 0.1635, 0.1609, 0.0137], ["N", 0.3344, 0.4994, 0.0154], ["N", 0.5023, 0.835, 0.0146], ["N", 0.5019, 0.3349, 0.0118], ["N", 0.6686, 0.666, 0.0143], ["N", 0.8327, 0.0003, 0.0145], ["N", 0.6721, 0.1681, 0.016], ["N", 0.8364, 0.5003, 0.0153], ["N", 0.9988, 0.831, 0.0108], ["N", 0.0055, 0.3385, 0.015], ["Ga", 0.1669, 0.6676, 0.0574], ["Ga", 0.3354, 0.0011, 0.0564], ["Ga", 0.1659, 0.165, 0.0568], ["Ga", 0.3336, 0.4998, 0.0578], ["Ga", 0.5011, 0.8349, 0.0571], ["Ga", 0.5005, 0.3336, 0.0561], ["Ga", 0.6672, 0.6663, 0.0569], ["Ga", 0.8333, 0.0001, 0.0571], ["Ga", 0.6671, 0.1665, 0.0575], ["Ga", 0.8334, 0.5001, 0.0573], ["Ga", 0.9991, 0.8327, 0.0556], ["Ga", 0.0004, 0.3341, 0.0575], ["N", 0.0, 0.5, 0.0711], ["N", 0.1667, 0.8333, 0.0711], ["N", 0.0, 0.0, 0.0711], ["N", 0.1667, 0.3333, 0.0711], ["N", 0.3333, 0.6667, 0.0711], ["N", 0.3333, 0.1667, 0.0711], ["N", 0.5, 0.5, 0.0711], ["N", 0.6667, 0.8333, 0.0711], ["N", 0.5, 0.0, 0.0711], ["N", 0.6667, 0.3333, 0.0711], ["N", 0.8333, 0.6667, 0.0711], ["N", 0.8333, 0.1667, 0.0711], ["Ga", 0.0, 0.5, 0.1141], ["Ga", 0.1667, 0.8333, 0.1141], ["Ga", 0.0, 0.0, 0.1141], ["Ga", 0.1667, 0.3333, 0.1141], ["Ga", 0.3333, 0.6667, 0.1141], ["Ga", 0.3333, 0.1667, 0.1141], ["Ga", 0.5, 0.5, 0.1141], ["Ga", 0.6667, 0.8333, 0.1141], ["Ga", 0.5, 0.0, 0.1141], ["Ga", 0.6667, 0.3333, 0.1141], ["Ga", 0.8333, 0.6667, 0.1141], ["Ga", 0.8333, 0.1667, 0.1141], ["N", 0.1667, 0.6667, 0.1281], ["N", 0.3333, 1.0, 0.1281], ["N", 0.1667, 0.1667, 0.1281], ["N", 0.3333, 0.5, 0.1281], ["N", 0.5, 0.8333, 0.1281], ["N", 0.5, 0.3333, 0.1281], ["N", 0.6667, 0.6667, 0.1281], ["N", 0.8333, 1.0, 0.1281], ["N", 0.6667, 0.1667, 0.1281], ["N", 0.8333, 0.5, 0.1281], ["N", 0.0, 0.8333, 0.1281], ["N", 1.0, 0.3333, 0.1281], ["Ga", 0.1667, 0.6667, 0.1711], ["Ga", 0.3333, 1.0, 0.1711], ["Ga", 0.1667, 0.1667, 0.1711], ["Ga", 0.3333, 0.5, 0.1711], ["Ga", 0.5, 0.8333, 0.1711], ["Ga", 0.5, 0.3333, 0.1711], ["Ga", 0.6667, 0.6667, 0.1711], ["Ga", 0.8333, 1.0, 0.1711], ["Ga", 0.6667, 0.1667, 0.1711], ["Ga", 0.8333, 0.5, 0.1711], ["Ga", 0.0, 0.8333, 0.1711], ["Ga", 1.0, 0.3333, 0.1711], ["N", 0.0, 0.5, 0.1852], ["N", 0.1667, 0.8333, 0.1852], ["N", 0.0, 0.0, 0.1852], ["N", 0.1667, 0.3333, 0.1852], ["N", 0.3333, 0.6667, 0.1852], ["N", 0.3333, 0.1667, 0.1852], ["N", 0.5, 0.5, 0.1852], ["N", 0.6667, 0.8333, 0.1852], ["N", 0.5, 0.0, 0.1852], ["N", 0.6667, 0.3333, 0.1852], ["N", 0.8333, 0.6667, 0.1852], ["N", 0.8333, 0.1667, 0.1852], ["Ga", 0.0, 0.5, 0.2282], ["Ga", 0.1667, 0.8333, 0.2282], ["Ga", 0.0, 0.0, 0.2282], ["Ga", 0.1667, 0.3333, 0.2282], ["Ga", 0.3333, 0.6667, 0.2282], ["Ga", 0.3333, 0.1667, 0.2282], ["Ga", 0.5, 0.5, 0.2282], ["Ga", 0.6667, 0.8333, 0.2282], ["Ga", 0.5, 0.0, 0.2282], ["Ga", 0.6667, 0.3333, 0.2282], ["Ga", 0.8333, 0.6667, 0.2282], ["Ga", 0.8333, 0.1667, 0.2282], ["N", 0.1667, 0.6667, 0.2422], ["N", 0.3333, 1.0, 0.2422], ["N", 0.1667, 0.1667, 0.2422], ["N", 0.3333, 0.5, 0.2422], ["N", 0.5, 0.8333, 0.2422], ["N", 0.5, 0.3333, 0.2422], ["N", 0.6667, 0.6667, 0.2422], ["N", 0.8333, 1.0, 0.2422], ["N", 0.6667, 0.1667, 0.2422], ["N", 0.8333, 0.5, 0.2422], ["N", 0.0, 0.8333, 0.2422], ["N", 1.0, 0.3333, 0.2422], ["H", 0.3333, 1.0, 0.2646], ["H", 0.1667, 0.1667, 0.2646], ["H", 0.3333, 0.5, 0.2646], ["H", 0.5, 0.8333, 0.2646], ["H", 0.6667, 0.6667, 0.2646], ["H", 0.6667, 0.1667, 0.2646], ["H", 0.8333, 0.5, 0.2646], ["H", 0.0, 0.8333, 0.2646], ["H", 1.0, 0.3333, 0.2646], ["Al", 0.6274, 0.225, 0.7319], ["Al", 0.1456, 0.4769, 0.7834], ["O", 0.5643, 0.7053, 0.8039], ["O", 0.314, 0.1683, 0.9569], ["Al", 0.3321, 0.3373, 0.9457], ["O", 0.1717, 0.3107, 0.9613], ["Al", 0.9102, 0.3349, 0.8856], ["N", 0.2581, 0.803, 0.7037], ["N", 0.182, 0.6769, 0.9077], ["Al", 0.2284, 0.2908, 0.8157], ["O", 0.0244, 0.5404, 0.961], ["Al", 0.608, 0.4498, 0.8444], ["O", 0.133, 0.3487, 0.7509], ["O", 0.3415, 0.2815, 0.7141], ["O", 0.7226, 0.3973, 0.7066], ["O", 0.3256, 0.1552, 0.6561], ["Al", 0.4638, 0.3035, 0.7852], ["O", 0.1223, 0.6406, 0.8267], ["O", 0.8892, 0.5781, 0.9129], ["Al", 0.2646, 0.6146, 0.8375], ["O", 0.133, 0.9153, 0.9096], ["Al", 0.7635, 0.6254, 0.7926], ["O", 0.5926, 0.0547, 0.8696], ["O", 0.477, 0.5652, 0.751], ["O", 0.2906, 0.0289, 0.8587], ["Al", 0.3323, 0.5099, 0.67], ["Al", 0.7203, 0.225, 0.8471], ["Al", 0.0955, 0.7212, 0.7929], ["O", 0.7778, 0.3581, 0.7568], ["Al", 0.7534, 0.6176, 0.9228], ["N", 0.2794, 0.4906, 0.8102], ["O", 0.877, 0.1931, 0.9613], ["Al", 0.229, 0.1975, 0.6812], ["Al", 0.4666, 0.1124, 0.8756], ["O", 0.8321, 0.8197, 0.7998], ["Al", 0.4512, 0.5337, 0.7919], ["O", 0.5894, 0.4822, 0.9113], ["Al", 0.3301, 0.4055, 0.7387], ["O", 0.5647, 0.0281, 0.9603], ["O", 0.505, 0.7622, 0.9102], ["O", 0.3396, 0.2052, 0.8142], ["Al", 0.7003, 0.8514, 0.7858], ["O", 0.0263, 0.7542, 0.8657], ["O", 0.7389, 0.3207, 0.655], ["O", 0.953, 0.0023, 0.9574], ["O", 0.2776, 0.4815, 0.7071], ["O", 0.857, 0.145, 0.7579], ["Al", 0.321, 0.9803, 0.6821], ["O", 0.7007, 0.2064, 0.8087], ["O", 0.4752, 0.4536, 0.8646], ["Al", 0.2962, 0.0306, 0.8198], ["Al", 0.1935, 0.6821, 0.9471], ["Al", 0.8047, 0.7899, 0.8687], ["O", 0.4575, 0.5089, 0.9596], ["B", 0.6381, 0.6493, 0.6647], ["B", 0.4783, 0.4468, 0.8939], ["O", 0.2233, 0.338, 0.6561], ["B", 0.0354, 0.9484, 0.6848], ["Al", 0.8297, 0.2712, 0.7802], ["Al", 0.6393, 0.6771, 0.7347], ["O", 0.0819, 0.198, 0.7012], ["Al", 0.9528, 0.826, 0.7412], ["O", 0.4936, 0.0256, 0.6571], ["Al", 0.0493, 0.7263, 0.9028], ["O", 0.6828, 0.8517, 0.8611], ["O", 0.8008, 0.2994, 0.9156], ["O", 0.0763, 0.7895, 0.7564], ["O", 0.2917, 0.632, 0.6549], ["Al", 0.2815, 0.0104, 0.9339], ["O", 0.6029, 0.0667, 0.7556], ["O", 0.6747, 0.848, 0.7483], ["O", 0.8738, 0.1956, 0.8597], ["O", 0.8025, 0.9938, 0.7037], ["O", 0.0708, 0.1885, 0.9084], ["O", 0.1626, 0.2625, 0.8538], ["Al", 0.796, 0.8586, 0.6822], ["O", 0.2448, 0.5341, 0.8728], ["O", 0.7218, 0.3161, 0.963], ["O", 0.7515, 0.6309, 0.6554], ["O", 0.6553, 0.7983, 0.961], ["O", 0.0041, 0.9922, 0.7584], ["N", 0.8089, 0.7871, 0.9085], ["O", 0.6569, 0.9565, 0.8066], ["Al", 0.1442, 0.7067, 0.7329], ["O", 0.3286, 0.3443, 0.7758], ["Al", 0.184, 0.7002, 0.6711], ["O", 0.9861, 0.3632, 0.7967], ["O", 0.8688, 0.4211, 0.8573], ["Al", 0.7158, 0.1544, 0.9416], ["O", 0.6655, 0.7939, 0.6538], ["O", 0.9802, 0.5649, 0.7179], ["O", 0.7848, 0.5876, 0.9601], ["N", 0.5867, 0.4723, 0.8038], ["N", 0.0445, 0.1361, 0.8062], ["O", 0.6855, 0.137, 0.7069], ["O", 0.4056, 0.7758, 0.8437], ["Al", 0.8147, 0.5075, 0.7359], ["Al", 0.0967, 0.3575, 0.7122], ["Al", 0.1142, 0.9408, 0.8712], ["O", 0.9718, 0.9626, 0.8574], ["O", 0.7963, 0.116, 0.6538], ["Al", 0.5639, 0.8165, 0.8323], ["O", 0.4254, 0.0949, 0.9119], ["O", 0.9525, 0.3243, 0.6915], ["O", 0.0118, 0.5569, 0.6584], ["O", 0.2172, 0.8522, 0.9587], ["Al", 0.941, 0.5979, 0.8424], ["N", 0.7832, 0.6527, 0.7506], ["O", 0.2077, 0.8507, 0.6521], ["Al", 0.9858, 0.1312, 0.846], ["O", 0.073, 0.4184, 0.9037], ["O", 0.9349, 0.8406, 0.7025], ["O", 0.4074, 0.9896, 0.804], ["B", 0.1722, 0.5581, 0.8947], ["Al", 0.0179, 0.1623, 0.7667], ["B", 0.4176, 0.2161, 0.7244], ["O", 0.167, 0.6336, 0.7679], ["Al", 0.6121, 0.9166, 0.8904], ["Al", 0.5705, 0.0445, 0.7928], ["Al", 0.6624, 0.1462, 0.6696], ["Al", 0.9209, 0.1367, 0.6813], ["Al", 0.0143, 0.1782, 0.9438], ["O", 0.3432, 0.385, 0.9081], ["O", 0.1256, 0.8995, 0.8088], ["O", 0.5858, 0.2759, 0.8557], ["Al", 0.8746, 0.4362, 0.6841], ["O", 0.7672, 0.6188, 0.8513], ["O", 0.1684, 0.014, 0.6941], ["O", 0.4369, 0.1272, 0.7064], ["O", 0.4975, 0.5408, 0.6564], ["N", 0.9701, 0.9902, 0.6616], ["Al", 0.793, 0.9011, 0.9344], ["N", 0.4963, 0.2573, 0.7503], ["O", 0.9117, 0.6181, 0.804], ["O", 0.7401, 0.0184, 0.9184], ["Al", 0.0101, 0.9579, 0.7979], ["Al", 0.7141, 0.0268, 0.733], ["Al", 0.4883, 0.687, 0.9437], ["O", 0.3348, 0.6695, 0.9619], ["Al", 0.8523, 0.4543, 0.9419], ["Al", 0.1831, 0.3412, 0.8881], ["O", 0.6514, 0.6857, 0.6967]]}, "definitions": "The barrier for holes is the channel's valence edge less the insulator's, and that for electrons is the insulator's conduction edge less the channel's. By our own rule, the glass's valence edge passes over one filled level for every 20 anions, which in oxides usually puts it 0.2 to 0.7 eV under the highest, and with nitrogen can put it further. Its conduction edge passes over up to as many empty levels that are spread over fewer than ten atoms.", "run_times": ["r²SCAN and HSE06 on the channel's crystal (4 atoms): 11 s on 16 vCPUs (Intel Xeon).", "melt, quench and vibrations of the glass with PET-MAD, 6 runs (124 atoms): 2,719 to 2,850 s each on 4 vCPUs (AMD EPYC).", "r²SCAN relaxation of the glass in the DFT code, 6 runs (124 atoms): 124 to 385 s each on 16 vCPUs (AMD EPYC, Intel Xeon).", "levels of the glass in the DFT code, once with HSE06 and twice with dielectric-dependent PBE0, 6 runs (124 atoms): 213 to 291 s each on 16 vCPUs (Intel Xeon).", "melt and quench of the insulator on the channel with PET-MAD, 10 runs (310 atoms): 1,317 to 3,810 s each on 16 vCPUs (AMD EPYC, Intel Xeon).", "r²SCAN relaxation of the stack in the DFT code, 10 runs (400 atoms): 269 to 1,374 s each on 16 vCPUs (AMD EPYC, Intel Xeon)."]}